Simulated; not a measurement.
{"formula": "ZnGeAsP", "space_group": "R3m", "property": "lattice thermal conductivity", "of": {"temperature_K": 600}, "method": {"name": "the phonons' Boltzmann equation with three-phonon, four-phonon and isotope scattering but none by electrons, and wave-like tunnelling between branches, on forces from r²SCAN", "program": "The DFT code, phono3py 4.13 and FourPhonon 1.3, with our own scripts for the force constants", "known_error": "In our test of r²SCAN near 300 K on 44 crystals that are bonded in three dimensions, it lay typically 13% above single crystals' measured values and 50% above polycrystals', and one in ten was off by a factor of 2. None of those was a metal or a magnet, or held hydrogen."}, "notes": ["As and P are ordered here on sites with like surroundings, over which a real sample may mix them at random. The conductivity is the ordered model's. Scattering by disorder is left out, so the disordered alloy's may be several times lower, above all where it mixes unlike masses.", "The conductivity is a mean over directions, for the perfect lattice as it is at 0 K, whether or not that survives to this temperature.", "The force constants were fitted to the forces in 150 randomly displaced supercells, without the long-range forces of Born charges, which need a gap.", "In r²SCAN the crystal has no gap, or one of under 0.1 eV. Heat that electrons carry, which is most of a good metal's, is left out, and so is their scattering of phonons. In our test, InAs, InSb and black phosphorus, whose calculated gaps are under 0.1 eV, came within 13% of their measured conductivities. Cu, TiC and θ-TaN came within 15% of the lattice's part in published calculations that have that scattering, but W was 4 times as high. Al was about 2 to 3.5 times as high as published even without it. TiN, HfN, TaC and NbC, which were checked for their high values, were 4 to 9 times as high as published lattice parts.", "The strongest bonds set the cubic forces' share, which says little of a loosely held atom.", "The carriers' medians are weighted by the heat that each mode carries, and that of the free path needn't be the product of the other two. These medians follow whichever modes still carry the heat, so more scattering can raise them.", "The carriers' speed along a direction is only its part that way, and the figures that name no direction are of the mean.", "Branches are counted from the lowest at each wavevector.", "The phonons' mesh has 3,249 wavevectors, and a listed mode's share of the heat is that of all its equivalent wavevectors together. The modes nearest Γ also stand for the longer waves that the mesh misses, so their shares, and those of the lowest frequencies, depend on the mesh. The four-phonon rates are sampled at random, so the lifetime and share of a mode that is scattered mostly that way can be far off.", "Tunnelling between branches is in the conductivity, and is left out of the shares of the heat and of the medians.", "The grains' walls are taken to scatter every phonon. The values by axis within one grain include tunnelling.", "The heat capacity and the diffusivity too are the vibrations' alone.", "The supercells' electrons are smeared by 0.2 eV, which weakens any anomaly that comes from the Fermi surface.", "Wavevectors q are in the reciprocal axes of the conventional cell."], "caution": "The crystal's structure or ground state is in some doubt; see the notes after the results.", "values": {"conductivity_W_per_m_K": 9.7, "conductivity_by_axis_W_per_m_K": {"a": 12, "b": 12, "c": 5.8}, "isotopically_pure_conductivity_W_per_m_K": 10, "conductivity_in_100_nm_grains_W_per_m_K": 5.5, "conductivity_by_axis_within_one_100_nm_grain_W_per_m_K": {"a": 6.7, "b": 6.7, "c": 3.3}, "frequency_below_which_heat_is_carried_in_100_nm_grains_cm-1": {"50%": 75, "90%": 122}, "percent_of_heat_by_the_lowest_three_branches_in_100_nm_grains": 71, "lattice_thermal_diffusivity_mm2_per_s": 5.2, "isochoric_heat_capacity_MJ_per_m3_K": 1.89, "heat_carriers": {"median_free_path_nm": 69, "median_speed_km_per_s": 2.5, "median_lifetime_ps": 28, "percent_of_heat_capacity_that_carries_half_the_heat": 1.3}, "heat_carriers_along_the_best_direction": {"median_speed_km_per_s": 2.1, "median_lifetime_ps": 26, "percent_of_heat_capacity_that_carries_half_the_heat": 0.88}, "heat_carriers_along_the_worst_direction": {"median_speed_km_per_s": 1.5, "median_lifetime_ps": 32, "percent_of_heat_capacity_that_carries_half_the_heat": 0.6}, "frequency_below_which_heat_is_carried_cm-1": {"50%": 55, "90%": 107}, "percent_of_heat_by_frequency_cm-1": {"0 to 20": 8, "20 to 40": 24, "40 to 60": 23, "60 to 80": 17, "80 to 100": 14, "100 to 120": 7, "120 to 140": 2, "over 140": 4}, "percent_of_heat_by_branch": {"1": 32, "2": 26, "3": 23, "4": 10, "5": 6, "6": 2, "7 to 12": 1}, "modes_that_carry_the_most_heat": [{"branch": 3, "at": "q = (1/19, 0, 0)", "equivalent_wavevectors": 6, "frequency_cm-1": 28, "speed_km_per_s": 5.3, "lifetime_ps": 110, "percent_of_heat": 4.9}, {"branch": 1, "at": "q = (1/19, 0, 0)", "equivalent_wavevectors": 6, "frequency_cm-1": 14, "speed_km_per_s": 2.7, "lifetime_ps": 240, "percent_of_heat": 2.8}, {"branch": 1, "at": "q = (0, 1/19, 1/3)", "equivalent_wavevectors": 6, "frequency_cm-1": 19, "speed_km_per_s": 2.4, "lifetime_ps": 230, "percent_of_heat": 2.0}, {"branch": 3, "at": "q = (1/19, 1/19, 1/3)", "equivalent_wavevectors": 12, "frequency_cm-1": 53, "speed_km_per_s": 4.8, "lifetime_ps": 35, "percent_of_heat": 1.9}, {"branch": 3, "at": "q = (1/19, 1/19, 0)", "equivalent_wavevectors": 6, "frequency_cm-1": 47, "speed_km_per_s": 4.9, "lifetime_ps": 58, "percent_of_heat": 1.8}, {"branch": 1, "at": "q = (1/19, 1/19, 1/3)", "equivalent_wavevectors": 12, "frequency_cm-1": 30, "speed_km_per_s": 3.0, "lifetime_ps": 81, "percent_of_heat": 1.7}, {"branch": 2, "at": "q = (1/19, 0, 0)", "equivalent_wavevectors": 6, "frequency_cm-1": 16, "speed_km_per_s": 3.0, "lifetime_ps": 110, "percent_of_heat": 1.6}, {"branch": 3, "at": "q = (0, 1/19, 1/3)", "equivalent_wavevectors": 6, "frequency_cm-1": 39, "speed_km_per_s": 4.8, "lifetime_ps": 42, "percent_of_heat": 1.5}], "heat_capacity_weighted_anharmonic_linewidth_percent_of_frequency": 1.6, "cubic_forces_at_classical_thermal_displacements_percent_of_harmonic": 23, "four_phonon_percent_of_heat_carrying_phonons_scattering": 20, "tunnelling_percent_of_conductivity": 1}, "structure": {"cell": {"a": 3.927, "c": 19.224}, "sites": [["Zn", "3a", 0, 0, 0], ["Ge", "3a", 0, 0, 0.4774], ["As", "3a", 0, 0, 0.8661], ["P", "3a", 0, 0, 0.3593]], "relaxed_in": "r²SCAN", "starting_structure": "a calculated one from the Alexandria database"}, "ground_state": {"method": "r²SCAN", "program": "dft", "energy_above_hull_meV_per_atom": 48, "magnetic_order": "none"}, "notes_on_the_results": {"notes": ["The conductivity would be 29% higher without four-phonon scattering, and 1% lower in the relaxation-time approximation.", "Our own correction for the longest sound waves, which phono3py's mesh samples poorly, gives 9% of the conductivity.", "By the fitted force constants, the lowest optical mode at Γ is 70 cm⁻¹, moving the atoms mostly perpendicular to c, with 44% of its kinetic energy on Zn, 21% on As, 18% on Ge and 16% on P; and the lowest mode of the waves that double the cell, at q = (0, 0, 3/2), is 46 cm⁻¹, moving the atoms mostly perpendicular to c, with 36% of its kinetic energy on Ge, 31% on As, 23% on Zn and 10% on P. A mode can be low because its atoms are heavy, so these shares needn't show which atom is held most loosely.", "A separate calculation of its harmonic spectrum, by frozen waves, found no imaginary mode at its own wavevectors.", "The remaining notes are on the crystal's structure and ground state.", "Another structure of this formula, one from the Materials Project in space group I2_12_12_1, lies 41 meV per atom below the crystal.", "The ground state's bands, in r²SCAN, touch or overlap only slightly, and that functional can close a real gap."]}, "run_times": {"this_property": ["Drawing of randomly displaced supercells: 1 s on 4 vCPUs (AMD EPYC).", "r²SCAN single point, 152 runs: from 8 s (16 atoms, 4×4×4 k-mesh) to 35 s (32 atoms, 75 k-points) on 16 vCPUs, summing to 39 min.", "r²SCAN single point, 2 runs (16 atoms, 49 k-points): 20 to 22 s each on 4 vCPUs (AMD EPYC).", "phono3py and FourPhonon, phonon Boltzmann transport with three-phonon scattering and randomly sampled four-phonon processes, after a fit of force constants to given forces (4 atoms, 3,249 three-phonon q-points): 2.8 min on 16 vCPUs (Intel Xeon).", "Together these used 11 vCPU-hours."]}}